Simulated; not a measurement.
{"formula": "SO2Cl2", "space_group": "Fdd2", "property": "band gap", "method": {"name": "HSE06, without phonons or spin–orbit coupling, but for the values that name the coupling", "program": "dft", "known_error": "In our tests on crystals of molecules or rare-gas atoms, HSE06's gap was 2 to 4.6 eV narrower than our G₀W₀'s and 3.8 narrower than one measured band gap, though 0.3 above one edge of absorption."}, "structure": {"cell": {"a": 9.99, "b": 14.542, "c": 5.701}, "sites": [["S", "8a", 0, 0, 0], ["Cl", "16b", 0.1077, 0.206, 0.4736], ["O", "16b", 0.0512, 0.0781, 0.8792]], "relaxed_in": "r²SCAN+rVV10", "starting_structure": "a calculated one from the Materials Project"}, "values": {"band_gap_eV": 5.52, "gap_type": "direct", "valence_top_at": "Γ", "conduction_bottom_at": "Γ", "least_direct_gap_eV": 5.52, "band_gap_with_spin_orbit_eV": 5.52}, "ground_state": {"method": "r²SCAN+rVV10", "program": "dft", "energy_above_hull_meV_per_atom": 0, "band_gap_eV": 4.32, "magnetic_order": "none"}, "notes_on_the_results": {"notes": ["Spin–orbit coupling doesn't change the gap in r²SCAN on this structure, and so is taken not to change HSE06's."]}, "run_times": {"this_property": ["HSE06 single point with band energies (10 atoms, 45 k-points, bands at 7 k-points): 17 s on 16 vCPUs (AMD EPYC).", "r²SCAN single point, 2 runs (10 atoms): 8 s (48 k-points) and 19 s (240 k-points) on 4 vCPUs (AMD EPYC).", "r²SCAN single point with band energies, 2 runs (10 atoms, 48 k-points): 14 s (bands at 21 k-points) and 21 s (bands at 59 k-points) on 4 vCPUs (AMD EPYC).", "r²SCAN+SOC single point with band energies (10 atoms, 48 k-points, with a search for the band edges over many further k-points): 19 s on 16 vCPUs (AMD EPYC).", "Together these used 14 vCPU-minutes.", "Of these, the runs added for a study of the band edges with spin–orbit coupling (methods run: r²SCAN, r²SCAN+SOC) used 9.2 vCPU-minutes.", "A calculation may also rest on runs that weren't added for it."]}}